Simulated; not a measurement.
{"series": "Responses to fields and strains: AlN with 8 B on cation sites, in a cell of 48 formula units, as a film", "what_changes": "the strain", "about": "These values are gathered from the members' own records, and the series may have further members that aren't given here. A pair of members is compared in the methods that have both. The methods disagree on it if two put it in opposite orders, each by more than any stated margin, and it's otherwise too close to tell if one is within that margin. Signs are counted likewise. A percentage is null where the mean size is within the margin. Agreement between methods doesn't show that they're right.", "quantities": [{"quantity": "the wurtzite phase's static permittivity along c", "methods_and_checks": ["DFT, for one domain at 0 K, from structures that the learned potential PET-MAD proposed. Each functional has its own relaxations. Against measurements, the static permittivity of stress-free cells in r²SCAN+rVV10 had errors of −35 to +15% (9 values) in AlN and its alloys."], "members": [{"member": "-3%", "note": "Its own record lists a doubt. The wurtzite phase's ions don't respond linearly to strains of ±0.5% in r²SCAN+rVV10, so its linear values may hold only for much smaller ones.", "r²SCAN+rVV10": 11.3, "r²SCAN": 11.01, "PBEsol": 12.08, "LDA": 10.46}, {"member": "-2%", "note": "Its own record lists a doubt. The wurtzite phase's ions don't respond linearly to strains of ±0.5% in r²SCAN+rVV10, so its linear values may hold only for much smaller ones.", "r²SCAN+rVV10": 12.05, "r²SCAN": 12.15, "PBEsol": 10.61, "LDA": 10.13}, {"member": "-1%", "r²SCAN+rVV10": 10.2, "r²SCAN": 10.4, "PBEsol": 10.46, "LDA": 10.1}, {"member": "0%", "r²SCAN+rVV10": 10.05, "r²SCAN": 10.12, "PBEsol": 10.5, "LDA": 10.17}, {"member": "1%", "r²SCAN+rVV10": 10.09, "r²SCAN": 10.13, "PBEsol": 10.63, "LDA": 10.31}, {"member": "2%", "r²SCAN+rVV10": 10.24, "r²SCAN": 10.3, "PBEsol": 10.83, "LDA": 10.5}, {"member": "3%", "r²SCAN+rVV10": 10.42, "r²SCAN": 10.4, "PBEsol": 11.26, "LDA": 10.94}], "agreement": {"margin": 0.05, "all methods": {"on_each_member's_sign": {"agree": 7, "disagree": 0}, "on_each_pair's_order": {"agree": 8, "disagree": 8, "too_close_to_tell": 5}}, "r²SCAN against r²SCAN+rVV10": {"on_each_member's_sign": {"agree": 7, "disagree": 0}, "on_each_pair's_order": {"agree": 18, "disagree": 0, "too_close_to_tell": 3}, "mean_difference": 0.0229, "mean_absolute_difference_as_percent_of_the_mean_size": 1.0, "mean_absolute_difference_in_changes_between_members_as_percent_of_their_mean_size": 20.1}, "PBEsol against r²SCAN+rVV10": {"on_each_member's_sign": {"agree": 7, "disagree": 0}, "on_each_pair's_order": {"agree": 13, "disagree": 4, "too_close_to_tell": 4}, "mean_difference": 0.289, "mean_absolute_difference_as_percent_of_the_mean_size": 6.6, "mean_absolute_difference_in_changes_between_members_as_percent_of_their_mean_size": 92.8}, "LDA against r²SCAN+rVV10": {"on_each_member's_sign": {"agree": 7, "disagree": 0}, "on_each_pair's_order": {"agree": 9, "disagree": 7, "too_close_to_tell": 5}, "mean_difference": -0.249, "mean_absolute_difference_as_percent_of_the_mean_size": 5.4, "mean_absolute_difference_in_changes_between_members_as_percent_of_their_mean_size": 113.9}}}, {"quantity": "the wurtzite phase's e33, in C/m²", "methods_and_checks": ["DFT, for one domain at 0 K, from structures that the learned potential PET-MAD proposed. Each functional has its own relaxations. Against measurements, the constants e of stress-free cells in r²SCAN+rVV10 had errors of −13 to +24% (14 values) in AlN and its alloys."], "members": [{"member": "-3%", "note": "Its own record lists a doubt. The wurtzite phase's ions don't respond linearly to strains of ±0.5% in r²SCAN+rVV10, so its linear values may hold only for much smaller ones.", "r²SCAN+rVV10": -0.43, "r²SCAN": -0.23, "PBEsol": -0.77, "LDA": 0.24}, {"member": "-2%", "note": "Its own record lists a doubt. The wurtzite phase's ions don't respond linearly to strains of ±0.5% in r²SCAN+rVV10, so its linear values may hold only for much smaller ones.", "r²SCAN+rVV10": -0.86, "r²SCAN": -0.6, "PBEsol": 0.62, "LDA": 0.8}, {"member": "-1%", "r²SCAN+rVV10": 0.75, "r²SCAN": 0.59, "PBEsol": 1.05, "LDA": 1.16}, {"member": "0%", "r²SCAN+rVV10": 1.18, "r²SCAN": 1.11, "PBEsol": 1.37, "LDA": 1.45}, {"member": "1%", "r²SCAN+rVV10": 1.51, "r²SCAN": 1.46, "PBEsol": 1.67, "LDA": 1.74}, {"member": "2%", "r²SCAN+rVV10": 1.83, "r²SCAN": 1.78, "PBEsol": 1.97, "LDA": 2.03}, {"member": "3%", "r²SCAN+rVV10": 2.21, "r²SCAN": 2.15, "PBEsol": 2.38, "LDA": 2.37}], "agreement": {"margin": 0.015, "all methods": {"on_each_member's_sign": {"agree": 5, "disagree": 2}, "on_each_pair's_order": {"agree": 20, "disagree": 1}}, "r²SCAN against r²SCAN+rVV10": {"on_each_member's_sign": {"agree": 7, "disagree": 0}, "on_each_pair's_order": {"agree": 21, "disagree": 0}, "mean_difference": 0.01, "mean_absolute_difference_as_percent_of_the_mean_size": 9.7, "mean_absolute_difference_in_changes_between_members_as_percent_of_their_mean_size": 12.5}, "PBEsol against r²SCAN+rVV10": {"on_each_member's_sign": {"agree": 6, "disagree": 1}, "on_each_pair's_order": {"agree": 20, "disagree": 1}, "mean_difference": 0.3, "mean_absolute_difference_as_percent_of_the_mean_size": 31.7, "mean_absolute_difference_in_changes_between_members_as_percent_of_their_mean_size": 40.1}, "LDA against r²SCAN+rVV10": {"on_each_member's_sign": {"agree": 5, "disagree": 2}, "on_each_pair's_order": {"agree": 20, "disagree": 1}, "mean_difference": 0.514, "mean_absolute_difference_as_percent_of_the_mean_size": 41.0, "mean_absolute_difference_in_changes_between_members_as_percent_of_their_mean_size": 38.8}}}, {"quantity": "the wurtzite phase's d33 with its plane clamped, in pm/V", "methods_and_checks": ["DFT, for one domain at 0 K, from structures that the learned potential PET-MAD proposed. Each functional has its own relaxations. Against measurements, the constants d of stress-free cells in r²SCAN+rVV10 had errors of −22 to +28% (9 values) in AlN and its alloys."], "members": [{"member": "-3%", "note": "Its own record lists a doubt. The wurtzite phase's ions don't respond linearly to strains of ±0.5% in r²SCAN+rVV10, so its linear values may hold only for much smaller ones.", "r²SCAN+rVV10": -1.03, "r²SCAN": -0.52, "PBEsol": -2.28, "LDA": 0.56}, {"member": "-2%", "note": "Its own record lists a doubt. The wurtzite phase's ions don't respond linearly to strains of ±0.5% in r²SCAN+rVV10, so its linear values may hold only for much smaller ones.", "r²SCAN+rVV10": -2.59, "r²SCAN": -1.61, "PBEsol": 1.5, "LDA": 1.83}, {"member": "-1%", "r²SCAN+rVV10": 1.81, "r²SCAN": 1.45, "PBEsol": 2.62, "LDA": 2.73}, {"member": "0%", "r²SCAN+rVV10": 2.93, "r²SCAN": 2.76, "PBEsol": 3.61, "LDA": 3.64}, {"member": "1%", "r²SCAN+rVV10": 3.96, "r²SCAN": 3.82, "PBEsol": 4.69, "LDA": 4.68}, {"member": "2%", "r²SCAN+rVV10": 5.15, "r²SCAN": 5.02, "PBEsol": 6.0, "LDA": 5.94}, {"member": "3%", "r²SCAN+rVV10": 6.8, "r²SCAN": 6.59, "PBEsol": 8.01, "LDA": 7.72}], "agreement": {"margin": 0.05, "all methods": {"on_each_member's_sign": {"agree": 5, "disagree": 2}, "on_each_pair's_order": {"agree": 20, "disagree": 1}}, "r²SCAN against r²SCAN+rVV10": {"on_each_member's_sign": {"agree": 7, "disagree": 0}, "on_each_pair's_order": {"agree": 21, "disagree": 0}, "mean_difference": 0.0686, "mean_absolute_difference_as_percent_of_the_mean_size": 10.3, "mean_absolute_difference_in_changes_between_members_as_percent_of_their_mean_size": 12.9}, "PBEsol against r²SCAN+rVV10": {"on_each_member's_sign": {"agree": 6, "disagree": 1}, "on_each_pair's_order": {"agree": 20, "disagree": 1}, "mean_difference": 1.02, "mean_absolute_difference_as_percent_of_the_mean_size": 39.6, "mean_absolute_difference_in_changes_between_members_as_percent_of_their_mean_size": 40.3}, "LDA against r²SCAN+rVV10": {"on_each_member's_sign": {"agree": 5, "disagree": 2}, "on_each_pair's_order": {"agree": 20, "disagree": 1}, "mean_difference": 1.44, "mean_absolute_difference_as_percent_of_the_mean_size": 41.5, "mean_absolute_difference_in_changes_between_members_as_percent_of_their_mean_size": 30.5}}}, {"quantity": "the wurtzite phase's thickness coupling kt², in %", "methods_and_checks": ["DFT, for one domain at 0 K, from structures that the learned potential PET-MAD proposed. Each functional has its own relaxations. Against measurements, the coupling of stress-free cells in r²SCAN+rVV10 had errors of −4 to +94% (7 values) in AlN and its alloys."], "members": [{"member": "-3%", "note": "Its own record lists a doubt. The wurtzite phase's ions don't respond linearly to strains of ±0.5% in r²SCAN+rVV10, so its linear values may hold only for much smaller ones.", "r²SCAN+rVV10": 0.4, "r²SCAN": 0.1, "PBEsol": 1.6, "LDA": 0.1}, {"member": "-2%", "note": "Its own record lists a doubt. The wurtzite phase's ions don't respond linearly to strains of ±0.5% in r²SCAN+rVV10, so its linear values may hold only for much smaller ones.", "r²SCAN+rVV10": 2.0, "r²SCAN": 0.9, "PBEsol": 1.0, "LDA": 1.6}, {"member": "-1%", "r²SCAN+rVV10": 1.5, "r²SCAN": 0.9, "PBEsol": 2.9, "LDA": 3.4}, {"member": "0%", "r²SCAN+rVV10": 3.7, "r²SCAN": 3.3, "PBEsol": 5.1, "LDA": 5.5}, {"member": "1%", "r²SCAN+rVV10": 6.3, "r²SCAN": 5.8, "PBEsol": 7.7, "LDA": 8.2}, {"member": "2%", "r²SCAN+rVV10": 9.4, "r²SCAN": 8.9, "PBEsol": 11.0, "LDA": 11.5}, {"member": "3%", "r²SCAN+rVV10": 14.0, "r²SCAN": 13.3, "PBEsol": 16.0, "LDA": 15.9}], "agreement": {"margin": 0.15, "all methods": {"on_each_member's_sign": {"agree": 6, "disagree": 0, "too_close_to_tell": 1}, "on_each_pair's_order": {"agree": 19, "disagree": 2}}, "r²SCAN against r²SCAN+rVV10": {"on_each_member's_sign": {"agree": 6, "disagree": 0, "too_close_to_tell": 1}, "on_each_pair's_order": {"agree": 20, "disagree": 0, "too_close_to_tell": 1}, "mean_difference": -0.586, "mean_absolute_difference_as_percent_of_the_mean_size": 11.0, "mean_absolute_difference_in_changes_between_members_as_percent_of_their_mean_size": 5.1}, "PBEsol against r²SCAN+rVV10": {"on_each_member's_sign": {"agree": 7, "disagree": 0}, "on_each_pair's_order": {"agree": 19, "disagree": 2}, "mean_difference": 1.14, "mean_absolute_difference_as_percent_of_the_mean_size": 26.8, "mean_absolute_difference_in_changes_between_members_as_percent_of_their_mean_size": 16.1}, "LDA against r²SCAN+rVV10": {"on_each_member's_sign": {"agree": 6, "disagree": 0, "too_close_to_tell": 1}, "on_each_pair's_order": {"agree": 20, "disagree": 1}, "mean_difference": 1.27, "mean_absolute_difference_as_percent_of_the_mean_size": 27.6, "mean_absolute_difference_in_changes_between_members_as_percent_of_their_mean_size": 19.7}}}, {"quantity": "the wurtzite phase's C33, in GPa", "methods_and_checks": ["DFT, for one domain at 0 K, from structures that the learned potential PET-MAD proposed. Each functional has its own relaxations. Against measurements, the stiffness of stress-free cells in r²SCAN+rVV10 had errors of −16 to +14% (19 values) in AlN and its alloys."], "members": [{"member": "-3%", "note": "Its own record lists a doubt. The wurtzite phase's ions don't respond linearly to strains of ±0.5% in r²SCAN+rVV10, so its linear values may hold only for much smaller ones.", "r²SCAN+rVV10": 416.0, "r²SCAN": 431.0, "PBEsol": 339.0, "LDA": 436.0}, {"member": "-2%", "note": "Its own record lists a doubt. The wurtzite phase's ions don't respond linearly to strains of ±0.5% in r²SCAN+rVV10, so its linear values may hold only for much smaller ones.", "r²SCAN+rVV10": 333.0, "r²SCAN": 371.0, "PBEsol": 410.0, "LDA": 440.0}, {"member": "-1%", "r²SCAN+rVV10": 417.0, "r²SCAN": 406.0, "PBEsol": 401.0, "LDA": 423.0}, {"member": "0%", "r²SCAN+rVV10": 404.0, "r²SCAN": 401.0, "PBEsol": 380.0, "LDA": 399.0}, {"member": "1%", "r²SCAN+rVV10": 382.0, "r²SCAN": 381.0, "PBEsol": 356.0, "LDA": 372.0}, {"member": "2%", "r²SCAN+rVV10": 355.0, "r²SCAN": 355.0, "PBEsol": 328.0, "LDA": 342.0}, {"member": "3%", "r²SCAN+rVV10": 325.0, "r²SCAN": 326.0, "PBEsol": 297.0, "LDA": 307.0}], "agreement": {"margin": 1.5, "all methods": {"on_each_member's_sign": {"agree": 7, "disagree": 0}, "on_each_pair's_order": {"agree": 13, "disagree": 8}}, "r²SCAN against r²SCAN+rVV10": {"on_each_member's_sign": {"agree": 7, "disagree": 0}, "on_each_pair's_order": {"agree": 19, "disagree": 1, "too_close_to_tell": 1}, "mean_difference": 5.57, "mean_absolute_difference_as_percent_of_the_mean_size": 2.6, "mean_absolute_difference_in_changes_between_members_as_percent_of_their_mean_size": 37.7}, "PBEsol against r²SCAN+rVV10": {"on_each_member's_sign": {"agree": 7, "disagree": 0}, "on_each_pair's_order": {"agree": 13, "disagree": 7, "too_close_to_tell": 1}, "mean_difference": -17.3, "mean_absolute_difference_as_percent_of_the_mean_size": 10.4, "mean_absolute_difference_in_changes_between_members_as_percent_of_their_mean_size": 99.6}, "LDA against r²SCAN+rVV10": {"on_each_member's_sign": {"agree": 7, "disagree": 0}, "on_each_pair's_order": {"agree": 15, "disagree": 5, "too_close_to_tell": 1}, "mean_difference": 12.4, "mean_absolute_difference_as_percent_of_the_mean_size": 6.8, "mean_absolute_difference_in_changes_between_members_as_percent_of_their_mean_size": 93.1}}}]}